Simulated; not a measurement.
{"formula": "SrLaSi4", "space_group": "I-4m2", "property": "relaxed structure and formation energy", "method": {"name": "r²SCAN", "program": "dft", "known_error": "On alloys and other crystals with few anions or none in our tests, it missed measured formation enthalpies by 0.05 eV per atom and volumes by 1.5% on average. Its competing phases and elements may have used any of our builds. Put on one zero, their energies agreed within 0.13 meV per atom in nine of ten, but about one magnetic run in fifty ended in another state."}, "notes": ["A learned potential took the relaxation's first steps, and DFT finished it. No distortion of lower symmetry was looked for, except any that an order of spins or orbitals brings, so the crystal may be unstable against one.", "The hull is built from a list of measured and predicted phases of these elements, in the same method. Most of those were relaxed by a learned potential and then loosely by DFT, which in a few left the potential's cell as it was.", "The states at the Fermi level are averaged over about 0.1 eV.", "A label such as Si1 counts that element's sites, in the structure's order.", "The formation energy is relative to fcc Sr (ferromagnetic in r²SCAN, unlike the real metal; the moments lower that metal by about 8 meV per Sr atom), double hcp La and diamond Si.", "Our list of phases has no other structure of this formula, so none was compared."], "structure": {"cell": {"a": 4.442, "c": 13.613}, "sites": [["Sr", "2a", 0, 0, 0], ["La", "2c", 0, 0.5, 0.25], ["Si", "4e", 0, 0, 0.4135], ["Si", "4f", 0, 0.5, 0.6659]], "relaxed_in": "r²SCAN", "before_relaxation": {"source": "a calculated one from the Open Quantum Materials Database", "space_group": "I-4m2", "cell": {"a": 4.432, "c": 13.644}, "sites": [["Sr", "2a", 0, 0, 0], ["La", "2c", 0, 0.5, 0.25], ["Si", "4e", 0, 0, 0.413], ["Si", "4f", 0, 0.5, 0.6657]]}}, "values": {"formation_energy_eV_per_atom": -0.573, "energy_above_hull_meV_per_atom": 0, "cohesive_energy_eV_per_atom": 4.64, "band_gap_eV": 0.0, "states_at_fermi_level_per_eV_per_atom": 0.3, "unenhanced_sommerfeld_coefficient_mJ_per_K2_per_mol_of_atoms": 0.71, "density_g_per_cm3": 4.19, "volume_Å3_per_atom": 22.38, "magnetic_order": "none", "dimensions_of_bonding": 3, "is_polar": false, "nearest_neighbours_Å": {"Si–Si": 2.29, "La–Si": 3.14, "Sr–Si": 3.17}, "neighbours": {"Sr": "12 Si (4 at 3.17 and 8 at 3.35 Å)", "La": "12 Si (4 at 3.14 and 8 at 3.34 Å)", "Si1": "3 Si (1 at 2.35 and 2 at 2.47 Å), 2 La at 3.14 Å and 4 Sr at 3.35 Å", "Si2": "3 Si (1 at 2.29 and 2 at 2.47 Å), 2 Sr at 3.17 Å and 4 La at 3.34 Å"}, "lowest_mixture_of_other_formulas": [{"formula": "LaSi2", "space_group": "I4_1/amd", "share_of_atoms": 0.5, "formation_energy_eV_per_atom": -0.705, "structure_is_from": "the Materials Project"}, {"formula": "SrSi2", "space_group": "P4_132", "share_of_atoms": 0.5, "formation_energy_eV_per_atom": -0.424, "structure_is_from": "the Materials Project"}], "energy_above_that_mixture_meV_per_atom": -8}, "notes_on_the_results": {"notes": ["The relaxed crystal is itself among the listed phases, one from OQMD.", "No moments survive from a start with parallel spins."]}, "run_times": {"relaxation_and_ground_state": ["The learned potential PET-MAD, first guess at the structure, which DFT may not use (6 atoms): 13 s on 4 vCPUs (Intel Xeon).", "r²SCAN single point, 4 runs (6 atoms): from 4 s (243 k-points, light settings) to 16 s (800 k-points) on 4 vCPUs, summing to 35 s.", "r²SCAN relaxation (6 atoms, 288 k-points, 5 steps): 8 s on 4 vCPUs (Intel Xeon 6975P-C).", "r²SCAN single point with band energies (6 atoms, 400 k-points, bands at 172 k-points): 22 s on 4 vCPUs (Intel Xeon 6975P-C).", "Together these used 5.2 vCPU-minutes."]}}